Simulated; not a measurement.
{"formula": "MgNiPuO6", "space_group": "C2/c", "property": "Bader charges", "method": {"name": "r²SCAN+U (U = 2.4 eV on Ni and 1 eV on Pu), with Bader's analysis of the density", "program": "our DFT code", "known_error": "In our tests on over 100 crystals, our DFT code's and VASP's mean charges of an element differed by 0.01 e in the median, and by about 0.3 e at most, in perchlorates, where our DFT code's match a calculation with all the electrons."}, "notes": ["A Bader charge is not an oxidation state: in a salt it's usually smaller, and in an alloy it also counts how the atoms share the space.", "Our own script averages the atoms' charges, and gives any maximum of the density on a bond between two like atoms of a non-metal or metalloid to those atoms.", "The values leave out spin–orbit coupling.", "The remaining notes are on the crystal's structure and ground state.", "In our tests on oxides, the gap in r²SCAN with a U missed measured ones by 0.5 eV on average, and was about as often too wide as too narrow.", "r²SCAN+U can choose the wrong magnetic order, or give one to a crystal that really has none."], "caution": "The crystal's structure or ground state is in some doubt; see the notes after the results.", "structure": {"cell": {"a": 5.201, "b": 8.554, "c": 9.146, "beta": 91.81}, "sites": [["Mg", "4a", 0, 0, 0], ["Ni", "4e", 0, 0.3259, 0.25], ["Pu", "4e", 0, 0.6653, 0.25], ["O", "8f", 0.1476, 0.4898, 0.3682], ["O", "8f", 0.1619, 0.1711, 0.3639], ["O", "8f", 0.1622, 0.1739, 0.8711]], "relaxed_in": "r²SCAN+U (U = 2.4 eV on Ni and 1 eV on Pu)", "starting_structure": "a calculated one from the Alexandria database"}, "values": {"mean_charges_e": {"Mg": 1.78, "Ni": 1.45, "Pu": 2.75, "O": -1.0}, "mean_basin_volumes_Å3": {"Mg": 4.9, "Ni": 7.5, "Pu": 12.8, "O": 12.7}}, "ground_state": {"method": "r²SCAN+U", "program": "our DFT code", "energy_above_hull_meV_per_atom": 181, "magnetic_order": "antiferromagnetic"}, "notes_on_the_results": {"notes": ["The remaining notes are on the crystal's structure and ground state.", "The crystal's relaxation began in space group P-31c with 18 atoms in the primitive cell, and didn't keep that symmetry.", "The ground state's moments on plutonium are the spins alone, without the orbital moments that spin–orbit coupling brings. The real moments on plutonium, and their order, may be quite different, or they may vanish.", "Against the structure on which the magnetic orders were first compared, the lowest one's relaxation strains the crystal by up to 3.4% and shifts atoms by up to 0.08 Å."]}, "run_times": {"this_property": ["Our DFT code, r²SCAN+U single point with Bader charges (36 atoms, 112 k-points, spin-polarised): 1.7 min on 16 vCPUs (Intel Xeon)."]}}